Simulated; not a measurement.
{"material": "amorphous Al₅₀Ta₅₀ oxide", "family": "optical oxide films and glasses", "design": {"base": "Ta", "second": "Al", "second_percent": 50, "third": null, "third_percent": 0, "fourth": null, "fourth_percent": 0}, "nominal_atomic_percent": {"Al": 16.67, "O": 66.67, "Ta": 16.67}, "method": "One cell of this glass, which learned potentials quenched from the melt and DFT then relaxed. One cell's values scatter about the glass's. Springs kept the hot anions from pairing. So fast a quench leaves more disorder than a real glass has, and the composition may really crystallise or unmix. VASP then calculated the cells in r²SCAN+rVV10 at one k-point, without spin. A cell counts as relaxed if no force is over 0.15 eV/Å. A learned potential proposes how the ions follow a strain or a field, and directions in which it slides are pinned. That can leave one cell's modulus a fifth too high. The moduli are Voigt's averages, an upper bound. Neighbours are counted within 1.32 times the cation's usual distance to its three nearest anions, and their means are over the cations. The mean bond length averages each kind of bond's median. The formation energy is from the elements' crystals and molecules, whose runs had their own cutoff and k-meshes, with no correction. The electrons' responses are plain r²SCAN's. The spectrum is of independent electrons on a finer mesh, with the empty bands raised by HSE06's shift. Tauc's line is fitted where α is 30,000 to 200,000 per cm, and no gap is given where it ends well below the cells' lowest transitions. The index is at 633 nm, from ε∞ in a finite field, with that spectrum's dispersion.", "check_against_measurements": {"summary": "Against measurements on dense films and bulk glasses of oxides and oxynitrides, this method's mean error, and its root-mean-square error in a change, were: density 1% low and 5% (45 cases); Young's modulus 18% low and 21% (29 cases); index 1% high and 3% (34 cases); dielectric constant κ 3% low and 37% (76 cases); Tauc gap 13% low and 23% (31 cases, and 1 with no value). Over amorphous materials of all sorts, they were 1% high and 2% for 50 bond lengths, and 1% high and 13% for 53 coordination numbers. No formation energy or thermal conductivity was compared.", "properties": {"density": {"bar": "met", "least_change_taken_as_resolved": "12%"}, "Young's modulus": {"bar": "missed, with an error in a change of 21% (23% among films), against a bar of 11% and 64% for predicting no change", "least_change_taken_as_resolved": "26%"}, "refractive index": {"bar": "missed, with an error in a change of 4.1% among films, against a bar of 3.5% and 19% for predicting no change", "least_change_taken_as_resolved": "7%"}, "dielectric constant κ": {"bar": "missed, with an error in a change of 37% (45% among films), against a bar of 15% and 90% for predicting no change", "least_change_taken_as_resolved": "57%"}, "Tauc gap": {"bar": "missed, with an error in a change of 23%, against a bar of 9% and 39% for predicting no change", "least_change_taken_as_resolved": "26%"}, "mean bond length": {"bar": "missed, with an error in a change of 2.7% among films, against a bar of 2% and 22% for predicting no change", "least_change_taken_as_resolved": "4%"}, "mean coordination number": {"bar": "missed, with an error in a change of 13% (15% among films), against a bar of 10% and 69% for predicting no change", "least_change_taken_as_resolved": "17%"}}}, "atoms_in_the_cell": {"Al": 17, "O": 68, "Ta": 17}, "density_g_per_cm3": 6.074, "youngs_modulus_gpa": 115.386, "mean_coordination": 5.088, "mean_bond_length_angstrom": 1.889, "formation_energy_ev_per_atom": -3.091, "bulk_modulus_gpa": 91.359, "shear_modulus_gpa": 44.741, "failures": [], "structure_from_the_learned_potential": {"cubic_cell_side_angstrom": 10.954, "positions_angstrom": {"Al": [[1.09, 7.171, 3.041], [3.05, 0.199, 0.902], [0.331, 9.32, 8.281], [0.175, 7.228, 6.009], [6.2, 7.442, 2.847], [3.678, 3.199, 0.331], [2.295, 4.97, 1.639], [8.73, 7.302, 3.922], [2.507, 2.261, 3.273], [8.724, 10.576, 9.678], [4.714, 3.278, 5.873], [6.831, 4.54, 3.677], [8.682, 8.579, 1.065], [0.599, 9.206, 10.91], [3.923, 5.761, 4.072], [5.01, 4.911, 8.718], [2.601, 5.309, 6.8]], "O": [[6.068, 5.82, 9.781], [1.197, 4.181, 7.094], [0.183, 7.495, 10.474], [6.011, 7.457, 0.963], [4.655, 8.328, 2.765], [0.01, 2.606, 9.513], [6.28, 3.966, 5.227], [0.328, 10.067, 6.703], [3.248, 10.003, 4.673], [4.79, 3.456, 9.903], [1.72, 9.248, 9.36], [9.658, 8.192, 5.265], [5.521, 5.662, 3.236], [1.288, 10.709, 0.773], [1.889, 6.883, 6.637], [10.649, 7.674, 7.786], [3.764, 9.665, 0.324], [7.84, 9.415, 10.694], [0.136, 10.095, 3.75], [6.209, 0.967, 8.314], [4.017, 2.151, 7.035], [9.072, 0.749, 2.356], [4.156, 2.168, 4.426], [5.634, 8.718, 9.283], [8.085, 10.405, 5.137], [3.699, 5.922, 1.22], [8.63, 7.014, 0.057], [8.733, 1.266, 10.378], [10.349, 9.907, 9.633], [3.15, 3.438, 2.071], [9.082, 3.957, 0.756], [1.242, 7.999, 4.63], [3.666, 4.695, 5.512], [10.222, 3.755, 3.572], [3.339, 0.685, 2.596], [3.562, 7.463, 10.173], [5.32, 0.075, 5.826], [8.194, 5.591, 3.22], [7.888, 8.223, 2.61], [0.936, 1.66, 2.505], [8.106, 3.451, 8.678], [3.854, 0.017, 8.94], [3.479, 8.867, 7.325], [8.562, 10.708, 7.911], [8.042, 7.258, 8.517], [10.228, 9.395, 1.252], [5.795, 3.753, 7.559], [5.447, 6.364, 7.328], [10.263, 6.844, 2.936], [6.654, 9.02, 6.915], [10.395, 5.028, 9.341], [10.799, 5.636, 5.358], [3.214, 4.966, 8.395], [2.217, 4.173, 10.82], [9.534, 3.235, 6.383], [2.295, 5.823, 3.322], [7.422, 1.778, 5.885], [8.029, 5.443, 6.574], [7.526, 2.941, 3.251], [1.562, 2.935, 4.652], [3.782, 1.508, 0.038], [1.888, 8.047, 1.699], [4.145, 7.245, 5.009], [7.066, 7.277, 4.781], [6.346, 0.409, 3.358], [9.834, 1.119, 4.834], [2.453, 2.313, 8.905], [0.559, 5.208, 1.529]], "Ta": [[7.621, 3.633, 6.79], [4.605, 0.339, 4.137], [10.026, 10.241, 5.318], [6.954, 7.141, 6.732], [9.859, 6.779, 9.401], [9.246, 2.998, 10.06], [1.518, 3.793, 9.072], [6.983, 10.898, 6.868], [10.882, 0.165, 2.204], [0.076, 3.795, 5.414], [4.486, 1.752, 8.773], [3.731, 7.79, 1.15], [6.725, 7.483, 10.164], [3.716, 9.093, 9.211], [8.006, 1.273, 3.906], [2.916, 8.406, 5.604], [9.833, 4.926, 2.247]]}}, "structure_relaxed_by_dft": {"cubic_cell_side_angstrom": 10.811, "positions_angstrom": {"Al": [[0.972, 7.078, 2.887], [3.063, 0.161, 0.776], [0.472, 8.816, 8.274], [10.771, 6.93, 5.866], [6.038, 7.688, 2.983], [3.698, 3.13, 0.329], [2.17, 4.711, 1.664], [8.58, 7.188, 3.852], [2.648, 2.172, 3.265], [8.758, 10.396, 9.4], [4.568, 3.187, 5.605], [6.483, 4.675, 3.557], [8.636, 8.505, 1.102], [0.727, 8.968, 0.117], [3.705, 5.823, 4.061], [4.908, 4.98, 8.582], [2.451, 5.219, 6.724]], "O": [[5.945, 5.795, 9.769], [1.125, 4.026, 7.039], [0.199, 7.276, 10.426], [5.674, 7.553, 1.081], [4.937, 9.068, 3.104], [10.773, 2.382, 9.307], [6.088, 4.109, 5.146], [0.696, 9.424, 6.641], [2.942, 10.126, 4.762], [4.745, 3.506, 9.768], [1.828, 9.014, 9.356], [9.221, 7.709, 5.419], [5.25, 5.883, 3.163], [1.317, 10.57, 0.773], [1.695, 6.75, 6.474], [10.469, 7.28, 7.788], [3.759, 9.463, 0.234], [7.844, 9.298, 10.521], [0.005, 10.27, 4.004], [6.38, 1.1, 8.017], [3.937, 2.059, 6.805], [9.057, 0.935, 2.313], [4.17, 2.029, 4.271], [5.653, 8.647, 9.146], [8.393, 10.792, 4.96], [3.521, 5.674, 1.025], [8.46, 6.897, 0.211], [8.558, 1.202, 10.075], [10.299, 9.586, 9.507], [3.254, 3.343, 2.055], [8.842, 3.819, 0.821], [0.928, 7.869, 4.455], [3.549, 4.701, 5.432], [9.588, 3.188, 3.772], [3.364, 0.588, 2.452], [3.596, 7.222, 9.814], [5.471, 10.711, 5.549], [8.002, 5.529, 3.333], [7.77, 8.2, 2.596], [1.045, 1.633, 2.521], [7.839, 3.596, 8.676], [4.093, 0.054, 8.634], [3.421, 8.635, 7.184], [8.908, 10.645, 7.516], [7.941, 7.134, 8.539], [10.197, 9.214, 1.399], [5.584, 3.655, 7.498], [5.491, 6.37, 7.267], [10.056, 6.6, 2.764], [6.924, 9.044, 6.9], [10.229, 4.776, 9.384], [10.621, 5.294, 5.15], [3.112, 4.914, 8.298], [2.094, 3.93, 10.727], [9.271, 3.185, 6.552], [2.191, 5.787, 3.153], [7.233, 1.981, 5.532], [7.965, 5.448, 6.454], [7.037, 3.157, 2.834], [1.593, 3.069, 4.445], [3.869, 1.452, 10.76], [1.841, 7.928, 1.517], [3.72, 7.434, 4.706], [6.752, 7.341, 4.687], [6.335, 0.562, 3.095], [0.066, 1.383, 5.92], [2.512, 2.157, 8.746], [0.435, 4.542, 1.82]], "Ta": [[7.454, 3.674, 6.703], [4.562, 10.762, 3.85], [10.145, 10.575, 5.809], [6.996, 7.148, 6.582], [9.686, 6.546, 9.411], [9.068, 2.975, 9.905], [1.445, 3.554, 8.969], [7.032, 0.087, 6.555], [10.796, 0.179, 2.284], [0.056, 3.45, 5.416], [4.566, 1.905, 8.524], [3.676, 7.489, 0.793], [6.673, 7.425, 10.11], [3.78, 9.086, 8.962], [7.738, 1.595, 3.583], [2.482, 8.485, 5.536], [9.531, 4.568, 2.444]]}}, "run_times": ["melt and quench on the learned potential PET-MAD-S 1.6 (with VASP's single points, to correct its pressure), 5 runs (102 atoms): 3,236 to 5,964 s each on 4 vCPUs (AMD EPYC, Intel Xeon).", "r²SCAN+rVV10 relaxation in VASP, 6 runs (102 atoms): 278 to 3,639 s each on 16 vCPUs (AMD EPYC, Intel Xeon).", "r²SCAN response to a field in VASP, 4 runs (102 atoms): 949 to 2,252 s each on 16 vCPUs (AMD EPYC, Intel Xeon).", "r²SCAN response to a field in VASP (again, by damped steps, as the Born charges had missed their sum rule), 2 runs (102 atoms): 1,532 to 3,707 s each on 16 vCPUs (AMD EPYC, Intel Xeon).", "r²SCAN+rVV10 force constants in VASP, 4 runs (102 atoms): 444 to 762 s each on 16 vCPUs (AMD EPYC, Intel Xeon).", "r²SCAN+rVV10 elastic constants in VASP, 6 runs (102 atoms): 669 to 1,318 s each on 16 vCPUs (AMD EPYC, Intel Xeon).", "HSE06 levels in VASP, 4 runs (102 atoms): 166 to 359 s each on 16 vCPUs (AMD EPYC, Intel Xeon).", "r²SCAN optical spectrum in VASP, 4 runs (102 atoms): 532 to 1,013 s each on 16 vCPUs (AMD EPYC, Intel Xeon).", "melt and quench on the learned potential PET-MAD-S 1.6 (102 atoms): 5,480 s on 4 vCPUs (Intel Xeon)."]}